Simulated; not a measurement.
{"formula": "Li4Ni3Mn(PO4)4", "space_group": "Pm", "property": "band gap", "method": {"name": "HSE06, without phonons or spin–orbit coupling", "program": "dft", "known_error": "In our tests on 44 magnetic insulators of 3d metals, HSE06 missed the measured gap, mostly an edge of absorption, by 0.7 eV on average, and was usually too wide."}, "notes": ["The least direct gap is taken within one spin.", "Excitations within a partly filled d shell can absorb light far below this gap.", "Coordinates of k are in the reciprocal axes of the conventional cell.", "The remaining notes are on the crystal's structure and ground state.", "r²SCAN+U can choose the wrong magnetic order, or give one to a crystal that really has none."], "structure": {"cell": {"a": 4.691, "b": 5.914, "c": 10.142, "beta": 89.95}, "sites": [["Li", "2c", 0, 0.249, 0], ["Li", "2c", 0.4959, 0.2508, 0.4917], ["Ni", "1a", 0.0158, 0, 0.7177], ["Ni", "1a", 0.48, 0, 0.2224], ["Ni", "1b", 0.9768, 0.5, 0.272], ["Mn", "1b", 0.5186, 0.5, 0.773], ["P", "1a", 0.5874, 0, 0.9037], ["P", "1a", 0.9133, 0, 0.4019], ["P", "1b", 0.0782, 0.5, 0.582], ["P", "1b", 0.4122, 0.5, 0.0949], ["O", "1a", 0.238, 0, 0.3967], ["O", "1a", 0.2631, 0, 0.8947], ["O", "1a", 0.6997, 0, 0.0466], ["O", "1a", 0.7923, 0, 0.5434], ["O", "1b", 0.2046, 0.5, 0.4414], ["O", "1b", 0.2903, 0.5, 0.954], ["O", "1b", 0.7372, 0.5, 0.0977], ["O", "1b", 0.7543, 0.5, 0.5844], ["O", "2c", 0.2125, 0.2921, 0.6534], ["O", "2c", 0.2736, 0.2924, 0.165], ["O", "2c", 0.7315, 0.2042, 0.8332], ["O", "2c", 0.7733, 0.2062, 0.3305]], "relaxed_in": "r²SCAN+U (U = 2.4 eV on Ni and 1.7 eV on Mn)", "starting_structure": "a calculated one from the Materials Project"}, "values": {"band_gap_eV": 4.26, "gap_type": "indirect, but nearly direct", "valence_top_at": "zone-boundary point k = (0.5, 0, 0)", "conduction_bottom_at": "zone-boundary point k = (0.5, 0.5, 0)", "least_direct_gap_eV": 4.28, "least_direct_gap_at": "zone-boundary point k = (0.5, 0.5, 0)", "sizes_of_the_largest_moments_within_atomic_spheres_μB": {"Mn": 4.22, "Ni": 1.74}}, "ground_state": {"method": "r²SCAN+U", "program": "dft", "energy_above_hull_meV_per_atom": 4, "band_gap_eV": 3.06, "magnetic_order": "ferrimagnetic"}, "notes_on_the_results": {"notes": ["Both edges belong to the majority spin."]}, "run_times": {"this_property": ["HSE06 single point with band energies (28 atoms, 16 k-points, bands at 6 k-points, spin-polarised): 50 s on 16 vCPUs (AMD EPYC)."]}}